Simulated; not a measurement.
{"formula": "Ni2RuIrAl4", "space_group": "R-3m", "property": "electric field gradients and quadrupole couplings", "method": {"name": "r²SCAN", "program": "dft", "known_error": "These runs use the DFT code's usual PAW data, as the ground state did."}, "notes": ["The gradients are for atoms at rest. Vzz is the tensor's principal value of largest size. A coupling is the size of eQVzz/h, for the isotope's tabulated quadrupole moment Q (Stone, IAEA, INDC(NDS)-0833, 2021). A site's number counts its element's sites in the structure's order.", "Spin–orbit coupling is left out, which can move the gradients at and beside Ir. In our tests it moved some heavy elements' by next to nothing, and Bi's in Bi₂Se₃ by over half.", "The gradients are those of the magnetic state, whose order, uneven filling of the orbitals or slight distortion can give a site a gradient or an asymmetry that the structure's symmetry forbids. Where it makes a site's atoms differ, the largest is given. An NQR line leaves out the hyperfine field of that order, which would split it."], "caution": "Some of these results are doubtful; see the notes after them.", "values": {"sites": {"Ni": {"Vzz_1e21_V_per_m2": 0.0}, "Ru": {"Vzz_1e21_V_per_m2": -1.46, "asymmetry": 0.0, "isotope": "101Ru", "quadrupole_coupling_size_MHz": 16.3, "highest_NQR_line_MHz": 4.88}, "Ir": {"Vzz_1e21_V_per_m2": 2.76, "asymmetry": 0.0, "Vzz_axis": "along c (towards a neighbouring Al)", "isotope": "191Ir", "quadrupole_coupling_size_MHz": 54.5, "highest_NQR_line_MHz": 27.3}, "Al1": {"Vzz_1e21_V_per_m2": -0.15, "asymmetry": 0.0, "isotope": "27Al", "quadrupole_coupling_size_MHz": 0.53, "highest_NQR_line_MHz": 0.159}, "Al2": {"Vzz_1e21_V_per_m2": 0.18, "asymmetry": 0.0, "isotope": "27Al", "quadrupole_coupling_size_MHz": 0.623, "highest_NQR_line_MHz": 0.187}}}, "structure": {"cell": {"a": 4.151, "c": 20.357}, "sites": [["Ni", "6c", 0, 0, 0.2498], ["Ru", "3a", 0, 0, 0], ["Ir", "3b", 0, 0, 0.5], ["Al", "6c", 0, 0, 0.124], ["Al", "6c", 0, 0, 0.3742]], "relaxed_in": "r²SCAN", "starting_structure": "a calculated one from the Alexandria database"}, "ground_state": {"method": "r²SCAN", "program": "dft", "energy_above_hull_meV_per_atom": 58, "magnetic_order": "ferromagnetic", "kind_of_order_is_decided_in_this_method": false}, "notes_on_the_results": {"notes": ["By Löwdin's projections in the DFT code, Ir's d orbitals hold 8.28 electrons, and dxy + dx²−y² − (dxz + dyz)/2 − dz² is 0.00, with z along the axis of Vzz. These counts move charge from anions to cations, so they compare only between sites with like neighbours, and to about 0.03 electron. A positive imbalance makes Vzz more positive, but uneven p orbitals, which aren't counted, often outweigh it.", "At Ni, Vzz is under 0.005 in size, and is counted as zero.", "The gradient at Ir is less sure than the known error says.", "At Ru, Al1 and Al2, a coarser mesh of k-points may change the gradient by up to a quarter, or by 0.04 × 10²¹ V/m² where it is small.", "The remaining notes are on the crystal's structure and ground state.", "The magnetic order is undecided, since the lowest states are too close to rank with confidence. DFT often gives a metal weak moments that the real one lacks, so this one's may not be real."]}, "run_times": {"this_property": ["r²SCAN single point with electric field gradients (8 atoms, 4,000 k-points, spin-polarised): 79 s on 16 vCPUs (Intel Xeon).", "r²SCAN single point with electric field gradients on a coarser k-mesh as a check (8 atoms, 2,048 k-points, spin-polarised): 2.1 min on 4 vCPUs (Intel Xeon).", "r²SCAN single point (8 atoms, 864 k-points, spin-polarised): 64 s on 4 vCPUs (AMD EPYC).", "Together these used 34 vCPU-minutes."]}}